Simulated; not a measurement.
{"formula": "LiTi2(PO4)3", "space_group": "R-3c", "property": "large polarons", "method": {"name": "r²SCAN, by Fröhlich's model and Feynman's solution of it, from the band masses, the Born charges and the vibrations at Γ", "program": "dft", "known_error": "In our tests on six simple semiconductors and halides, the electrons' coupling lay within 20% of the value that follows from measurements in five (listed by Devreese, arXiv:cond-mat/0004497) and was half of it in CuCl (whose measured phonon we took from memory), and holes, edges of d or f bands and compounds of Pb, Bi or Po weren't tested."}, "notes": ["Masses are in electron masses, at the polar phonons' energy from each band edge, and α is the Fröhlich coupling. The model leaves out short-range forces, which can trap a carrier whatever its α.", "Here k is in the reciprocal vectors of the cell that is given.", "The remaining notes are on the crystal's structure and ground state.", "The gap in r²SCAN is typically 20 to 30% too narrow, by our tests."], "caution": "Some of these results are doubtful; see the notes after them.", "structure": {"cell": {"a": 8.546, "c": 20.785}, "sites": [["Li", "6b", 0, 0, 0], ["Ti", "12c", 0, 0, 0.1409], ["P", "18e", 0.2909, 0, 0.25], ["O", "36f", 0.0009, 0.1878, 0.1899], ["O", "36f", 0.0233, 0.1879, 0.9203]], "relaxed_in": "r²SCAN", "starting_structure": "a measured one from the Crystallography Open Database"}, "values": {"electron_frohlich_coupling": 10.0, "electron_polaron_binding_meV": null, "electron_polaron_mass_m_e": null, "hole_frohlich_coupling": 4.07, "hole_polaron_binding_meV": 378, "hole_polaron_mass_m_e": 6.2, "mean_longitudinal_polar_phonon_meV": 88}, "ground_state": {"method": "r²SCAN", "program": "dft", "energy_above_hull_meV_per_atom": 0, "magnetic_order": "none"}, "notes_on_the_results": {"notes": ["ε∞ is 3.58 and ε₀ is 15.1, and 1/ε∞ − 1/ε₀, as a mean over directions, is 0.213. The longitudinal polar modes that screen most lie between 59 and 153 meV.", "Electrons, at a point near k = (0, 0, 0.4): the conductivity mass is 13, and α uses ⟨√m⟩² = 13. Summed over the polar modes, α is 10.00, and with a mean phonon of 88 meV the length √(ħ/2mω) is 1.8 Å. The polaron is bound by 1190 meV, and its mass is 1500. The polaron's binding and mass count as no value, since so strongly coupled a carrier may well trap itself and hop, which a large polaron's model doesn't describe.", "Holes, at Γ: the conductivity mass is 1.9, and α uses ⟨√m⟩² = 2.2. Summed over the polar modes, α is 4.07, and with a mean phonon of 88 meV the length √(ħ/2mω) is 4.5 Å. The polaron is bound by 378 meV, and its mass is 6.2. With the band's anisotropy, the coupling is taken to add to the polaron's mass as α = 4.59 would in a round band. By direction and band, the masses run from about 1.4 to 6.2 or more, so one mass stands for them only roughly. So heavy a carrier, with so short a length, may really be a small polaron, which this model doesn't describe."]}, "run_times": {"this_property": ["r²SCAN DFPT Γ-point phonons, permittivity and Born charges with their ground state (36 atoms, 50 k-points): 21 min on 16 vCPUs (AMD EPYC).", "r²SCAN single point with band energies, 2 runs (36 atoms, 3×3×3 k-mesh): 17 s (bands at 56 k-points) and 22 s (bands at 71 k-points) on 16 vCPUs (AMD EPYC).", "r²SCAN single point with band energies (36 atoms, 3×3×3 k-mesh, bands at 1 k-point): 13 s on 4 vCPUs (AMD EPYC).", "Together these used 5.8 vCPU-hours."]}}